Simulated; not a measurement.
{"formula": "Zn2In2S5", "space_group": "R3m", "property": "relaxed structure and ground state", "method": {"name": "PBE", "program": "VASP 6.6.1", "in_general": "The crystal is relaxed with density functional theory in VASP, a plane-wave PAW code, using PBE, a GGA functional, with spin. DFT starts from a learned potential's guess (PET-MAD or PET-OMat) where that lies near the starting structure, and from the starting structure too where the guess goes far. A few collinear magnetic orders are tried wherever a moment survives, and the relaxation keeps the starting symmetry unless such an order lowers it. All this is at 0 K, for perfectly ordered crystals, without zero-point energy, spin–orbit coupling, a Hubbard U or long-range dispersion forces. VASP gives the energies, forces and stresses, and our own optimiser moves the atoms and the cell, with the stress corrected for the finite cutoff."}, "structure": {"cell": {"a": 3.921, "c": 46.377}, "sites": [["Zn", "3a", 0, 0, 0], ["Zn", "3a", 0, 0, 0.1701], ["In", "3a", 0, 0, 0.4065], ["In", "3a", 0, 0, 0.5858], ["S", "3a", 0, 0, 0.0956], ["S", "3a", 0, 0, 0.2246], ["S", "3a", 0, 0, 0.3522], ["S", "3a", 0, 0, 0.49], ["S", "3a", 0, 0, 0.9514]], "relaxed_in": "PBE", "starting_structure": "a calculated one from the Materials Project", "before_relaxation": {"space_group": "R3m", "cell": {"a": 3.922, "c": 46.897}, "sites": [["Zn", "3a", 0, 0, 0], ["Zn", "3a", 0, 0, 0.1711], ["In", "3a", 0, 0, 0.4051], ["In", "3a", 0, 0, 0.5868], ["S", "3a", 0, 0, 0.094], ["S", "3a", 0, 0, 0.2259], ["S", "3a", 0, 0, 0.3517], ["S", "3a", 0, 0, 0.4911], ["S", "3a", 0, 0, 0.9521]]}}, "values": {"volume_Å3_per_atom": 22.87, "density_g_per_cm3": 4.2, "formation_energy_eV_per_atom": -0.603, "band_gap_eV": 0.0, "magnetic_order": "none"}, "notes_on_the_results": {"notes": ["Relaxed Zn₂In₂S₅: space group R3m, 9 atoms in the primitive cell, 22.87 Å³ per atom, 4.20 g/cm³", "Neighbours: Zn1 and Zn2 have 4 S at 2.25 to 2.53 Å [ZnS₄ tetrahedron, angles 105 to 113°]. In1 has 4 S (3 at 2.49 and 1 at 2.52 Å) [InS₄ tetrahedron, angles 104 to 115°]. In2 has 6 S (3 at 2.61 and 3 at 2.71 Å) [InS₆ octahedron, angles 85 to 97°]. S1 has 3 In at 2.49 Å. S2 has 1 Zn at 2.53 Å and 3 In at 2.61 Å. S3 has 3 Zn at 2.43 Å and 1 In at 2.52 Å. S4 has 3 Zn at 2.35 Å. S5 has 1 Zn at 2.25 Å and 3 In at 2.71 Å. The shortest Zn–Zn distance is 3.92 Å and In–In 3.92 Å.", "The strongest bonds, judged by their lengths, form layers, and the shortest contact between those is Zn–S at 3.45 Å.", "Formation energy: −0.603 eV per atom, from hcp Zn (space group P6_3/mmc), tetragonal In (space group I4/mmm) and orthorhombic S₈ (space group Fddd).", "Magnetism: no moments. No lower state came from starting with parallel spins.", "Band gap (PBE): none, or under 0.05 eV, as the valence and conduction bands touch or nearly do. The density of states at the Fermi level, averaged over about 0.1 eV, is under 0.02 per eV per atom."]}, "run_times": {"this_calculation": ["VASP, PBE single point, 3 runs (9 atoms, light settings): from 24 s (25 k-points, spin-polarised) to 64 s (128 k-points, spin-polarised) on 16 vCPUs, summing to 1.9 min.", "The learned potential PET-OMat, finite-difference Hessian to precondition DFT's relaxation, 2 runs (9 atoms): 9 to 12 s each on 4 vCPUs (AMD EPYC).", "VASP, PBE relaxation, 2 runs (9 atoms): 94 s (256 k-points, 2 steps) and 1.7 min (121 k-points, 3 steps) on 16 vCPUs.", "VASP, PBE single point with band energies (9 atoms, 200 k-points, bands at 320 k-points): 4.1 min on 16 vCPUs (Intel Xeon).", "Together these used 2.5 vCPU-hours."]}}